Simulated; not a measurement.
{"formula": "MoCrCo2", "space_group": "Fm-3m", "property": "magnetic ordering temperature, exchange couplings and magnons", "method": {"name": "r²SCAN linear response, with a classical Monte Carlo", "program": "The DFT code and UppASD 6.0.2"}, "notes": ["These values belong to the calculated collinear order, which may well not be the real one, and another order would have others.", "The spins are turned slightly, with all the electrons free to relax, and the energy is mapped on E = −Σ J e·e over pairs of unit vectors, so a positive J favours parallel spins.", "The Curie–Weiss temperature is much rougher than an ordering temperature, and can have the wrong sign where couplings compete.", "A coupling's neighbours are the number of such pairs that an atom of its first site has, on average.", "The remaining notes are on the crystal's structure and ground state.", "r²SCAN puts the magnetic metals Cr, Fe and Co too low in energy beside many of their compounds, so one that has been made can seem unstable, most of all where that element is among its competing phases.", "r²SCAN can give a metal moments that are too large, or that the real one lacks, and can choose the wrong order."], "caution": "Some of these results are doubtful; see the notes after them.", "values": {"curie_temperature_K": 807, "mean_field_temperature_K": 1120, "curie_weiss_temperature_K": 1110, "model_keeps_the_order": true, "magnon_bandwidth_meV": 425, "spin_wave_stiffness_meV_Å2": 344, "exchange_stiffness_pJ_per_m": 16, "mean_spins_with_what_they_induce_μB": {"Cr": 2.98, "Co": 1.49}, "chief_couplings": [{"pair": "Cr–Co", "distance_Å": 2.54, "neighbours": 8, "J_meV": 46.2}, {"pair": "Cr–Co", "distance_Å": 4.86, "neighbours": 24, "J_meV": -2.7}, {"pair": "Co–Co", "distance_Å": 2.93, "neighbours": 6, "J_meV": 6.8}, {"pair": "Co–Co", "distance_Å": 4.15, "neighbours": 12, "J_meV": -1.3}, {"pair": "Co–Co", "distance_Å": 5.08, "neighbours": 4, "J_meV": 5.1}, {"pair": "Co–Co", "distance_Å": 5.08, "neighbours": 4, "J_meV": -1.5}, {"pair": "Cr–Cr", "distance_Å": 4.15, "neighbours": 12, "J_meV": 3.2}, {"pair": "Cr–Cr", "distance_Å": 7.19, "neighbours": 24, "J_meV": 3.8}]}, "structure": {"cell": {"a": 5.867}, "sites": [["Mo", "4a", 0, 0, 0], ["Cr", "4b", 0.5, 0.5, 0.5], ["Co", "8c", 0.25, 0.25, 0.25]], "relaxed_in": "r²SCAN", "starting_structure": "a calculated one from the Alexandria database"}, "ground_state": {"method": "r²SCAN", "program": "dft", "energy_above_hull_meV_per_atom": 117, "magnetic_order": "ferromagnetic"}, "notes_on_the_results": {"notes": ["In this calculation it is a metal. The moment on Mo (0.26 μB) counts as induced, and not as a spin. Induced moments are by Hirshfeld's partitioning.", "All of one atom's couplings add up to: Cr +411, Co +184 meV. The model fades them out between 12 and 24 Å, and each sum is of the faded ones, though the chief couplings are given whole.", "In the model this order is stable against every small turn, so no spiral, canting or other order lies lower.", "The magnons are from linear spin-wave theory without anisotropy. The higher magnons would be broadened by the electrons' spin flips.", "The response is on a k-mesh of 1,728 points, with a smearing of 0.1 eV.", "A metal's distant couplings converge slowly. In our test on 142 metals of up to 16 atoms, by the force theorem, a k-mesh 1.5 times as fine, with the couplings faded out by 36 Å, changed the mean-field temperature by a median 1%. It changed those stiffnesses and magnon speeds that we would give as values by a median 3%, and one in ten by over 14%, and it reversed the order's stability against small turns in 9 of the metals.", "The remaining notes are on the crystal's structure and ground state.", "The crystal's relaxation moved far from the starting structure.", "The crystal's relaxation began in space group I4/mmm with 4 atoms in the primitive cell, and ended within 0.03 Å of the higher symmetry of space group Fm-3m."]}, "run_times": {"this_property": ["r²SCAN single point (4 atoms, 7×7×7 k-mesh, spin-polarised, light settings): 8 s on 4 vCPUs (Intel Xeon).", "r²SCAN single point with exchange couplings (4 atoms, 12×12×12 k-mesh, spin-polarised): 6.3 min on 4 vCPUs (Intel Xeon).", "UppASD, classical Heisenberg Monte Carlo temperature scan with the model's ground state and spin waves (3 spins and 5,198 couplings per cell, supercells of some thousands of spins): 9.1 min on 4 vCPUs (AMD EPYC).", "Together these used 62 vCPU-minutes."]}}